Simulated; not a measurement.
{"formula": "TiFeAs", "space_group": "Pnma", "property": "orbital make-up of the electronic states", "method": {"name": "r²SCAN, with Löwdin's projections of the states", "program": "our DFT code", "known_error": "In our tests on 61 crystals, our DFT code and VASP agreed within 0.05 eV on a centre and 1 point on a share nine times in ten, but another choice of orbitals often changes a share by 10 to 60% of itself, and typically moves a centre by 0.1 eV, or by 0.3 for an early metal's d and 0.7 for a metal's p."}, "notes": ["Our DFT code projects the states on free atoms' orbitals, made orthogonal by Löwdin's method, and our own script averages over energy, so counts and shares are approximate.", "A shell's centre is the mean energy of the middle 80% of its filled states, over all its element's atoms, and its marks are the means around their 10% and 90% points. Its count includes its share of the bonds, so a formally empty shell has one too.", "Energies are from the Fermi level, and states are counted down to −12 eV, or −17 for Ti 3d, As 4s and As 4p. A shell may have gaps between its marks, so its centre is a mean and needn't be a level. Weight in a distant band can pull a mark far out, and the centre too.", "Densities of states are of both spins, and are converged to about 5%, except beside narrow peaks and in dips. Those at the Fermi level are averaged over about 0.1 eV, so beside a steep edge they take in its tail.", "The rest of the states lies in shells that aren't named, such as most elements' outer s, or in no orbital, as between the atoms. Most metals' empty p shells aren't projected on, so their neighbours' counts and shares take in part of that weight.", "The remaining notes are on the crystal's structure and ground state.", "r²SCAN puts the magnetic metals Cr, Fe and Co too low in energy beside many of their compounds, so one that has been made can seem unstable, most of all where that element is among its competing phases.", "r²SCAN can give a metal moments that are too large, or that the real one lacks, and can choose the wrong order."], "caution": "The crystal's structure or ground state is in some doubt; see the notes after the results.", "values": {"filled_shells": {"Ti 3d": {"electrons_per_atom": 3.1, "centre_eV": -2.26, "lower_mark_eV": -6.2, "upper_mark_eV": -0.4}, "Fe 3d": {"electrons_per_atom": 6.8, "centre_eV": -2.93, "lower_mark_eV": -5.1, "upper_mark_eV": -1.0}, "As 4s": {"electrons_per_atom": 1.5, "centre_eV": -12.82, "lower_mark_eV": -13.6, "upper_mark_eV": -10.1}, "As 4p": {"electrons_per_atom": 3.9, "centre_eV": -5.02, "lower_mark_eV": -6.9, "upper_mark_eV": -2.5}}, "states_at_the_fermi_level_per_eV_per_atom": 0.5, "mean_states_per_eV_per_atom_in_ranges_from_the_fermi_level": {"−1.5 to 0 eV": 0.59, "−0.3 to 0 eV": 0.54, "0 to 0.3 eV": 0.54, "0 to 1.5 eV": 1.04}, "shares_at_the_fermi_level_percent": {"Ti 3d": 53, "Fe 3d": 37, "As 4p": 4, "the rest": 5}, "states_at_the_fermi_level_per_eV_per_atom_of_its_element": {"Ti 3d": 0.8, "Fe 3d": 0.56, "As 4s": 0.007, "As 4p": 0.064}}, "structure": {"cell": {"a": 6.328, "b": 3.553, "c": 7.541}, "sites": [["Ti", "4c", 0.0441, 0.25, 0.1658], ["Fe", "4c", 0.1296, 0.25, 0.5584], ["As", "4c", 0.2512, 0.25, 0.863]], "relaxed_in": "r²SCAN", "starting_structure": "a calculated one from the Open Quantum Materials Database"}, "ground_state": {"method": "r²SCAN", "program": "our DFT code", "energy_above_hull_meV_per_atom": 38, "magnetic_order": "antiferromagnetic"}, "notes_on_the_results": {"notes": ["Within 1.5 eV of the Fermi level the density of states, per eV and atom and averaged over about 0.1 eV, is highest (1.56) at +1.25 eV. Within 1.5 eV of the Fermi level it is lowest (0.39) at −0.80 eV.", "The remaining notes are on the crystal's structure and ground state.", "Another structure of this formula, one from the Materials Project in space group P-62m, lies 10 meV per atom below the crystal."]}, "run_times": {"this_property": ["Our DFT code, r²SCAN single point with density of states (12 atoms, 300 k-points, 1,881-point k-mesh for the density of states, spin-polarised): 2.1 min on 16 vCPUs (Intel Xeon)."]}}